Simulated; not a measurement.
{"fragment": "Rh(CH3NC(CH3)NCH2)(CO)2", "formula": "RhC6H8N2O2", "covered_by": "B*, 37 in the cell, or 23.5 a nm²", "face": "Rh(111)", "about": "Part of a network of reactions for the thermal atomic layer deposition of Rh on itself. The slab was cut from the crystal at rev-vdW-DF2's lattice (a = 3.811 Å), and is 6.6 Å thick, with its lowest 50% of atoms held. In rev-vdW-DF2's tests of this slab with Cl, CO and an adatom, a finer k-mesh than the energies' moved an energy of adsorption by up to 0.01 eV (0.6%), a wider cell (where the site was the same) by 0.04 eV (2.1%), and more held layers by 0.06 eV (3.0%), where the percentages are of those energies' mean size. The clean slab has no moment in rev-vdW-DF2, but r²SCAN+rVV10 has a magnetic state that is 3 meV an atom lower, which isn't used.", "method": "Plane-wave PAW DFT in our DFT code. rev-vdW-DF2 made the structures and vibrations, from starts that learned potentials proposed, and r²SCAN+rVV10, optB88-vdW and RPBE are single points on those structures. optB88-vdW is close kin to rev-vdW-DF2, so their agreement shows little. RPBE has no dispersion, so it binds large fragments too weakly, to the slab and to each other. A star marks what is adsorbed. Energies are electronic, with no zero-point energy unless they say so. PET-MAD ran with D3 dispersion. The slab is Rh100, with its lowest 50 atoms held, in a cell of 1.57 nm² by 27.5 Å, with a dipole correction. Its k-mesh is 2×2 shifted for structures and 3×3 for energies, which are extrapolated from a Gaussian smearing of 0.2 eV. Each energy had a search for lower electronic states. rev-vdW-DF2's also tested for a magnet, and the other methods have spin only where it found one. In a bond or a structure the slab's atoms are marked (s) and the layer's (l), and z is from the slab's highest atom under the layer alone. Atoms count as bonded within 1.22 times the sum of their covalent radii plus 0.1 Å, and hollows of different stacking aren't told apart. Wavenumbers are with the slab held still, so by the reduced mass the stretch of a bond to one of its atoms is too low, by up to about half where that atom is much the lighter. The layer is held still too, so the stretch of a heavy atom's bond to one of its light atoms can be several times too low. The layer serves as the surface. Its atoms stay near their places in the lowest arrangement found in which all touch the slab, and none of the slab's moves by over about 1.8 Å. Each energy is taken against that layer alone. Whatever the equation names is added to the whole layer. Whether such a layer would form, or last at a process's temperature, isn't tested here.", "the_layer_alone_in_rev-vdW-DF2": {"copies_by_their_bonds": {"B to 3 Rh": 19, "B to 2 Rh": 11, "B to 1 Rh": 7}, "contacts_of_bonding_length_between_copies": {"B–B": 61}}, "known_errors": ["Against 9 binding energies of H, O and small molecules on Ru, Rh and Ir, derived from measurements, the mean absolute error was 0.33 eV (29% of the mean size) in rev-vdW-DF2, 0.49 (43%) in r²SCAN+rVV10, 0.33 (29%) in optB88-vdW and 0.29 (25%) in RPBE. In rev-vdW-DF2, all of them were too strong. RPBE's error is mostly that of NH₃ and two alkanes, which it binds too weakly or not at all. In rev-vdW-DF2, 7 differences between them of over 0.2 eV (0.61 on average) were 25% off, and 100% had the right sign. So rev-vdW-DF2 missed our pass mark (0.2 eV and 25%, with differences under 50% off and 85% right in sign). Trends between faces are barely tested. No measured case had a halogen, a precursor or a large ligand, or was on Mo or a compound.", "In all 26 whole reactions that were checked against tabulated enthalpies (of metal halides, carbonyls and RuO₄), all four methods put the way from the gaseous precursor to the film too far uphill, by a mean 1.6 to 1.9 eV a molecule (47% to 57% of the mean size). Their spread doesn't show this error, and how it's shared among the steps is unknown.", "That check is of clean faces. Among spectators only two values were checked, water's binding among O on Ru and CO's barrier to burning among O on Rh (with 0.44 of a layer, against the measured 0.5), and the mean absolute error was 0.18 eV (20% of the mean size) in rev-vdW-DF2, 0.33 (37%) in r²SCAN+rVV10, 0.18 (21%) in optB88-vdW and 0.27 (30%) in RPBE. These are too few for a pass.", "A lower arrangement may exist. A fragment that is no step's reactant has seldom had such a start.", "Of 161 random states and tops on covered faces, a search twice as long from another seed found one lower by over 0.1 eV for 29 (18%), by 1.12 eV at most, and only a higher one for 25. It found one for 1 of the 2 that had none.", "In 14 random cases with no spin in the narrower cells, VASP's r²SCAN+rVV10 gave the saddles' heights over their two ends within 0.008 eV of this program's on average (1.0% of their mean size), and 0.04 eV at worst."], "search": "The learned potential PET-MAD relaxed 112 starts, and then 96 changes to the lowest. Another learned potential relaxed the lowest again, with more starts. DFT relaxed 4 of the proposed structures.", "reaction": "Rh(solid) + 6 CH4(g) + 2 NH3(g) + 2 H2O(g) → Rh(CH3NC(CH3)NCH2)(CO)2* + 13 H2(g)", "its_energy_eV": {"covered": {"rev-vdW-DF2": 5.84, "r²SCAN+rVV10": 6.78, "optB88-vdW": 5.59, "RPBE": 8.6, "range": "3.01 eV, 45% of their mean size (1.19 eV without RPBE)", "signs": "agree"}, "clean": {"rev-vdW-DF2": 5.84, "r²SCAN+rVV10": 6.42, "optB88-vdW": 5.63, "RPBE": 9.33}}, "rise_from_the_clean_face_eV": {"rev-vdW-DF2": 0.0, "r²SCAN+rVV10": 0.36, "optB88-vdW": -0.05, "RPBE": -0.73, "range": "1.09 eV, 382% of their mean size (0.41 eV without RPBE)", "signs": "differ"}, "in_rev-vdW-DF2": {"bonded": "Rh to 5 B; C to 1 B; N to 1 B", "bonded_on_the_clean_face": "Rh to 3 Rh; N to 1 Rh (×2); C to 1 Rh (×2); C to 3 Rh", "bonds_to_the_slab_Å": {"Rh1–B(l)": [2.25, 2.28, 2.34, 2.37, 2.4], "C2–B(l)": [1.64], "N5–B(l)": [1.49]}, "own_bonds_Å": {"C2–N5": 1.47, "N5–C6": 1.37, "C6–C7": 1.51, "Rh1–N11": 2.19, "C6–N11": 1.31, "N11–C12": 1.45, "Rh1–C16": 1.94, "C16–O17": 1.15, "Rh1–C18": 1.93, "C18–O19": 1.15}, "bader_charge_e": -0.76, "bader_charges_e": {"Rh1": 0.47, "C2": -0.19, "N5": -1.37, "C6": 1.02, "C7": 0.01, "N11": -1.1, "C12": 0.35, "C16": 1.01, "O17": -1.1, "C18": 1.02, "O19": -1.09}, "work_function_eV": {"the_layer_alone": 5.28, "with_it": 4.29}, "structure_Å": "Rh1 0.00 0.00 3.01; C2 -0.65 4.47 2.91; H3 -1.69 4.41 3.27; H4 -0.12 5.15 3.59; N5 -0.09 3.11 2.99; C6 0.91 2.79 3.88; C7 1.74 3.89 4.47; H8 1.26 4.33 5.36; H9 1.88 4.69 3.72; H10 2.73 3.53 4.75; N11 1.11 1.52 4.15; C12 2.11 1.04 5.08; H13 2.60 1.84 5.65; H14 2.89 0.47 4.54; H15 1.64 0.35 5.79; C16 -1.60 0.49 4.00; O17 -2.47 0.78 4.69; C18 0.52 -1.59 3.98; O19 0.83 -2.56 4.51; B(l) 0.50 -1.35 1.14; B(l) -1.19 -1.18 1.47; B(l) 1.76 -0.16 1.63; B(l) 0.72 1.27 1.18; B(l) -0.59 2.10 2.02; B(l) -0.63 5.00 1.36"}, "notes": ["Rh(CH3NC(CH3)NCH2)(CO)2* is bound differently on the clean face (Rh to 3 Rh; N to 1 Rh (×2); C to 1 Rh (×2); C to 3 Rh), so the two faces' values are of unlike states."], "doubts": ["Some of these results are doubtful; see the notes after them."], "notes_on_the_results": {"doubts": ["Rh(CH3NC(CH3)NCH2)(CO)2* moves an atom of the slab or the layer by 1.28 Å, so it doesn't simply lie on the face as that was cut.", "In rev-vdW-DF2 1 of 4 starts of Rh(CH3NC(CH3)NCH2)(CO)2* didn't stay as they were. The lowest of those moved an atom of the surface by 1.9 Å, 0.29 eV above the given state.", "Rh(CH3NC(CH3)NCH2)(CO)2* on the clean face has a ligand that touches its Rh only by another atom than the usual C, which is 2.82 Å away."]}, "run_times": ["a search for a fragment's layers with the learned potential PET-MAD (137 atoms): 9,647 s on 16 vCPUs (Intel Xeon).", "anneals by molecular dynamics, and relaxations with a learned potential, and not DFT (137 atoms): 132 s on one shared H100.", "relaxations with a learned potential, and not DFT, 2 runs (137 to 156 atoms): 2 to 48 s each on one shared H100.", "rev-vdW-DF2 relaxation of a slab in our DFT code, 9 runs (137 to 156 atoms): 223 to 1,302 s each on 16 vCPUs (AMD EPYC, Intel Xeon).", "rev-vdW-DF2 single point on a slab in our DFT code, with a search for lower electronic states, 3 runs (137 atoms): 65 to 3,332 s each on 16 vCPUs (AMD EPYC, Intel Xeon).", "a search for a fragment's poses with the learned potential PET-MAD (156 atoms): 2,308 s on 16 vCPUs (AMD EPYC).", "a run of our DFT code that needed more memory, 3 runs (137 to 156 atoms): 1,018 to 2,145 s each on 16 vCPUs (AMD EPYC, Intel Xeon).", "rev-vdW-DF2 single point on a slab in our DFT code, with a search for lower electronic states, 3 runs (137 to 156 atoms): 461 to 1,407 s each on 32 vCPUs (AMD EPYC, Intel Xeon).", "r²SCAN+rVV10 single point on a slab in our DFT code, with a search for lower electronic states, 3 runs (137 to 156 atoms): 543 to 637 s each on 16 vCPUs (AMD EPYC, Intel Xeon).", "optB88-vdW single point on a slab in our DFT code, with a search for lower electronic states, 3 runs (137 to 156 atoms): 187 to 504 s each on 16 vCPUs (AMD EPYC, Intel Xeon).", "RPBE single point on a slab in our DFT code, with a search for lower electronic states, 3 runs (137 to 156 atoms): 105 to 155 s each on 16 vCPUs (AMD EPYC, Intel Xeon).", "rev-vdW-DF2 force constants of an adsorbate by finite differences in our DFT code, 4 runs (156 atoms): 1,526 to 6,519 s each on 16 vCPUs (AMD EPYC, Intel Xeon)."]}